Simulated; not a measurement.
{"formula": "CaSc4Cu5", "space_group": "P4/mmm", "property": "electric field gradients and quadrupole couplings", "method": {"name": "r²SCAN", "program": "dft", "known_error": "In our tests on 74 crystals, 83 quadrupole couplings of various elements lay typically 10% from the measured ones, and within 25% four times in five, though small ones can be far off."}, "notes": ["The gradients are for atoms at rest. Vzz is the tensor's principal value of largest size. A coupling is the size of eQVzz/h, for the isotope's tabulated quadrupole moment Q (Stone, IAEA, INDC(NDS)-0833, 2021). A site's number counts its element's sites in the structure's order."], "caution": "Some of these results are doubtful; see the notes after them.", "structure": {"cell": {"a": 3.286, "c": 16.51}, "sites": [["Ca", "1a", 0, 0, 0], ["Sc", "2g", 0, 0, 0.2099], ["Sc", "2g", 0, 0, 0.4031], ["Cu", "1d", 0.5, 0.5, 0.5], ["Cu", "2h", 0.5, 0.5, 0.1243], ["Cu", "2h", 0.5, 0.5, 0.3055]], "relaxed_in": "r²SCAN", "starting_structure": "a calculated one from the Alexandria database"}, "values": {"sites": {"Ca": {"Vzz_1e21_V_per_m2": -2.78, "asymmetry": 0.0, "isotope": "43Ca", "quadrupole_coupling_size_MHz": 2.74, "highest_NQR_line_MHz": 0.588}, "Sc1": {"Vzz_1e21_V_per_m2": 0.94, "asymmetry": 0.0, "isotope": "45Sc", "quadrupole_coupling_size_MHz": 4.99, "highest_NQR_line_MHz": 1.07}, "Sc2": {"Vzz_1e21_V_per_m2": 0.28, "asymmetry": 0.0, "isotope": "45Sc", "quadrupole_coupling_size_MHz": 1.48, "highest_NQR_line_MHz": 0.317}, "Cu1": {"Vzz_1e21_V_per_m2": -0.03}, "Cu2": {"Vzz_1e21_V_per_m2": -0.82, "asymmetry": 0.0, "Vzz_axis": "along c (towards a neighbouring Cu)", "isotope": "63Cu", "quadrupole_coupling_size_MHz": 4.35, "highest_NQR_line_MHz": 2.18}, "Cu3": {"Vzz_1e21_V_per_m2": -0.92, "asymmetry": 0.0, "Vzz_axis": "along c (towards a neighbouring Cu)", "isotope": "63Cu", "quadrupole_coupling_size_MHz": 4.91, "highest_NQR_line_MHz": 2.45}}}, "ground_state": {"method": "r²SCAN", "program": "dft", "energy_above_hull_meV_per_atom": 26, "magnetic_order": "none"}, "notes_on_the_results": {"notes": ["At Cu1, a coarser mesh of k-points changes the gradient by 55%.", "By Löwdin's projections, Cu1's d orbitals hold 9.69 electrons, and dxy + dx²−y² − (dxz + dyz)/2 − dz² is 0.00, with z along the axis of Vzz; Cu2's d orbitals hold 9.71 electrons, and dxy + dx²−y² − (dxz + dyz)/2 − dz² is −0.01, with z along the axis of Vzz; Cu3's d orbitals hold 9.69 electrons, and dxy + dx²−y² − (dxz + dyz)/2 − dz² is 0.00, with z along the axis of Vzz. These counts move charge from anions to cations, so they compare only between sites with like neighbours, and to about 0.03 electron. A positive imbalance makes Vzz more positive, but uneven p orbitals, which aren't counted, often outweigh it.", "At Ca, Sc1 and Sc2, a coarser mesh of k-points may change the gradient by up to a quarter, or by 0.04 × 10²¹ V/m² where it is small.", "At Cu1 the asymmetry comes out as 0.00, with Vzz along c, and 63Cu's coupling and highest NQR line as 0.147 and 0.074 MHz. Only Vzz is given as a value, and it shows only that the gradient is near zero, since in a metal so small a one may be mostly the k-mesh's noise."]}, "run_times": {"this_property": ["r²SCAN single point with electric field gradients (10 atoms, 2,352 k-points): 22 s on 16 vCPUs (AMD EPYC).", "r²SCAN single point with electric field gradients (10 atoms, 1,024 k-points): 47 s on 4 vCPUs (AMD EPYC).", "r²SCAN single point (10 atoms, 484 k-points): 34 s on 4 vCPUs (AMD EPYC).", "Together these used 11 vCPU-minutes."]}}